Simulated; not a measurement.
{"formula": "NiPtF6", "space_group": "R-3", "property": "Bader charges", "method": {"name": "r²SCAN+U (U = 2.4 eV on Ni), with Bader's analysis of the density", "program": "our DFT code", "known_error": "In our tests on over 100 crystals, our DFT code's and VASP's mean charges of an element differed by 0.01 e in the median, and by about 0.3 e at most, in perchlorates, where our DFT code's match a calculation with all the electrons."}, "notes": ["A Bader charge is not an oxidation state: in a salt it's usually smaller, and in an alloy it also counts how the atoms share the space.", "Our own script averages the atoms' charges, and gives any maximum of the density on a bond between two like atoms of a non-metal or metalloid to those atoms.", "The values leave out spin–orbit coupling.", "The remaining notes are on the crystal's structure and ground state.", "In our tests on five chlorides and bromides, the gap in r²SCAN with a U was up to 1.5 eV too narrow. We have tested no fluoride, whose gap may be several eV too narrow.", "With spin–orbit coupling a gap in r²SCAN+U is usually too narrow, so it needn't be nearer the real one than the gap without.", "r²SCAN+U can choose the wrong magnetic order, or give one to a crystal that really has none."], "structure": {"cell": {"a": 4.923, "c": 13.672}, "sites": [["Ni", "3a", 0, 0, 0], ["Pt", "3b", 0, 0, 0.5], ["F", "18f", 0.0062, 0.3499, 0.2492]], "relaxed_in": "r²SCAN+U (U = 2.4 eV on Ni)", "starting_structure": "a measured one from the Crystallography Open Database"}, "values": {"mean_charges_e": {"Ni": 1.55, "Pt": 2.07, "F": -0.6}, "mean_basin_volumes_Å3": {"Ni": 8.6, "Pt": 12.1, "F": 12.5}}, "ground_state": {"method": "r²SCAN+U", "program": "our DFT code", "energy_above_hull_meV_per_atom": 0, "magnetic_order": "ferromagnetic"}, "run_times": {"this_property": ["Our DFT code, r²SCAN+U single point with Bader charges (8 atoms, 8×8×8 k-mesh, spin-polarised): 29 s on 4 vCPUs (AMD EPYC)."]}}